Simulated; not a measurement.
{"formula": "WO3", "space_group": "R-3c", "property": "surface energy and band edges", "of": {"face": "(1 1 -2 0)", "termination": "half a plane of W, with O at 0.34 Å beneath it as cut"}, "method": {"name": "r²SCAN on a slab, with HSE06 for the band edges that are marked so", "program": "dft", "known_error": "In our tests on ten faces, ionisation energies were on average 0.4 eV off in HSE06 and 0.8 in r²SCAN, and up to 1.1 and 1.7 too low (MgO), and seven faces' affinities 0.3 and 0.4 eV off on average, and up to 0.9 and 1.2; the surface energy is untested."}, "notes": ["The band edges are the crystal's own, and leave out the face's states in the gap.", "The cut leaves half of one plane on each side, and a face that ends in a whole plane can have very different values.", "The cut breaks 15.1 W–O (1.90 Å) bonds per nm², for the two new faces together.", "The slab is bare and stoichiometric. A learned potential (PET-OMat) chose its cut and starting positions, from which r²SCAN relaxed it, with its middle held. A reconstruction may have been missed.", "The remaining notes are on the crystal's structure and ground state.", "The gap in r²SCAN is typically 20 to 30% too narrow, by our tests.", "With spin–orbit coupling a gap in r²SCAN is usually too narrow, so it needn't be nearer the real one than the gap without."], "caution": "Some of these results are doubtful; see the notes after them.", "values": {"surface_energy_J_per_m2": 0.67, "ionisation_energy_eV": 8.46, "electron_affinity_eV": 7.12, "ionisation_energy_hse06_eV": 9.25, "electron_affinity_hse06_eV": 7.1, "gap_at_face_eV": 1.16, "filled_surface_states_above_valence_top_eV": 0.19, "tensile_surface_stress_averaged_over_directions_N_per_m": 0.2, "outer_atoms_move_out_from_slab_middle_A": {"W": -0.86}}, "measured": ["Measured on WO3 (P21/c): electron affinity 6.4 eV."], "structure": {"cell": {"a": 5.245, "c": 13.153}, "sites": [["W", "6b", 0, 0, 0], ["O", "18e", 0.4353, 0, 0.25]], "relaxed_in": "r²SCAN", "starting_structure": "a calculated one from the Open Quantum Materials Database", "slab": {"atoms": 48, "thickness_A": 15.7, "surface_cell": {"a": 5.33, "b": 7.48, "gamma": 88.7}}}, "ground_state": {"method": "r²SCAN", "program": "dft", "energy_above_hull_meV_per_atom": 40, "magnetic_order": "none"}, "notes_on_the_results": {"notes": ["Relaxing forms new W–O bonds of 1.89 Å in place of severed ones.", "It moves W atoms by up to 2.0 Å, so the values are of a face that has rearranged, and may no longer end as it was cut.", "The surface energy isn't converged with thickness: a thinner slab gives 0.9 J/m².", "The surface stress isn't converged with thickness: a thinner slab gives 0.5 N/m.", "The values leave out spin–orbit coupling, which takes the crystal's gap from 1.35 to 1.23 eV, and can move both band edges.", "The remaining notes are on the crystal's structure and ground state.", "The crystal lies 40 meV per atom above another structure of this formula, a measured one (COD 2106293) in space group P-1."]}, "run_times": {"this_property": ["The learned potential PET-OMat, first guess at the structure, which DFT may not use (8 atoms): 9 s on 4 vCPUs (Intel Xeon).", "The learned potential PET-OMat, screening and relaxations of candidate slabs, 4 runs (at most 128 atoms): from 1.9 min (1 face) to 20 min (12 faces) on 16 vCPUs, summing to 28 min.", "r²SCAN single point, 9 runs (cell with vacuum): from 7 s (56 atoms, 4 k-points) to 3.5 min (80 atoms, 48 k-points) on 16 vCPUs, summing to 6.8 min.", "r²SCAN single point, 7 runs: from 6 s (8 atoms, 135 k-points) to 63 s (8 atoms, 1,872 k-points) on 4 vCPUs (AMD EPYC), summing to 2.7 min.", "r²SCAN relaxation in a fixed cell, 7 runs (cell with vacuum): from 16 s (32 atoms, 12 k-points, 9 steps) to 80 s (48 atoms, 8 k-points, 12 steps) on 16 vCPUs, summing to 5.0 min.", "r²SCAN single point with band energies, 3 runs (cell with vacuum): from 45 s (80 atoms, 12 k-points, bands at 18 k-points) to 51 s (48 atoms, 12 k-points, bands at 29 k-points) on 16 vCPUs (AMD EPYC), summing to 2.4 min.", "r²SCAN single point with band energies, 2 runs (8 atoms, bands at 1 k-point): 5 s (5×5×5 k-mesh) and 5 s (4×4×4 k-mesh) on 4 vCPUs (AMD EPYC).", "HSE06 single point with band energies (8 atoms, 5×5×5 k-mesh, bands at 1 k-point): 8 s on 16 vCPUs (AMD EPYC).", "HSE06 single point, 3 runs (cell with vacuum): from 43 s (32 atoms, 6 k-points) to 2.2 min (48 atoms, 6 k-points) on 16 vCPUs (Intel Xeon), summing to 4.2 min.", "Together these used 13 vCPU-hours.", "These runs were for 4 cuts of its faces together."]}}